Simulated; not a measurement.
{"formula": "CaAgBi", "space_group": "P6_3mc", "property": "band gap", "method": {"name": "HSE06, without phonons or spin–orbit coupling, but for the values that name the coupling", "program": "dft", "known_error": "In our tests on 80 compounds of Cu or Ag, HSE06 missed the measured gap by 0.35 eV on average, and was usually too narrow."}, "notes": ["HSE06's band edges were sought on its k-mesh, at points where the ground state's bands lie at or near their edges, and where its own levels pointed to a narrower gap. So a place that symmetry doesn't fix is usually taken from those bands, and is only rough.", "The change that spin–orbit coupling makes to the gap is from HSE06 made self-consistent with it.", "Coordinates of k are in the reciprocal axes of the conventional cell."], "caution": "Some of these results are doubtful; see the notes after them.", "values": {"band_gap_eV": 0.13, "gap_type": "indirect", "valence_top_at": "near k = (0.02, 0.01, 0)", "conduction_bottom_at": "Γ", "least_direct_gap_eV": 0.17, "least_direct_gap_at": "near k = (0.01, 0, 0)", "band_gap_with_spin_orbit_eV": 0.0}, "structure": {"cell": {"a": 4.826, "c": 7.762}, "sites": [["Ca", "2a", 0, 0, 0], ["Ag", "2b", "1/3", "2/3", 0.1833], ["Bi", "2b", "1/3", "2/3", 0.7842]], "relaxed_in": "r²SCAN+rVV10", "starting_structure": "a calculated one from the Materials Project"}, "ground_state": {"method": "r²SCAN+rVV10", "program": "dft", "energy_above_hull_meV_per_atom": 0, "band_gap_eV": 0.1, "band_gap_with_spin_orbit_eV": 0.0, "magnetic_order": "none"}, "notes_on_the_results": {"notes": ["At their nearest, the two edges' k-points lie 0.04 Å⁻¹ apart.", "With the coupling, any gap is under 0.05 eV."]}, "run_times": {"this_property": ["HSE06 single point with band energies, 4 runs (6 atoms, 144 k-points): from 53 s (bands at 2 k-points) to 2.9 min (bands at 14 k-points) on 16 vCPUs (AMD EPYC), summing to 8.2 min.", "HSE06+SOC single point with band energies (6 atoms, 144 k-points, bands at 2 k-points): 3.3 min on 16 vCPUs (AMD EPYC).", "Together these used 3.1 vCPU-hours."]}}